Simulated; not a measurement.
{"material": "AlN with La on 8.33% of the cation sites, as a (0001) film at 0% biaxial strain", "wanted": "its permittivity, stiffness and piezoelectric constants", "series": ["AlN with 4 X on cation sites, in a cell of 48 formula units, as a film at 0% strain: the element X changes", "Wurtzites with 4 La on cation sites, in a cell of 48 formula units, as a film at 0% strain: the host changes", "AlN with n La on cation sites, in a cell of 48 formula units, as a film at 0% strain: the number n changes", "AlN with 4 La on cation sites, in a cell of 48 formula units, as a film: the strain changes"], "method": "Plane-wave PAW DFT in our DFT code, at 0 K, in a neutral periodic cell of 48 formula units, Al44La4N48, with a smooth cutoff centred at 570 eV (510 in HSE06). Structures were searched with the learned potential PET-MAD, and relaxed on the forces of r²SCAN+rVV10. The cations are in one fixed quasi-random arrangement. The film is a bulk cell with no surfaces, whose plane is held at this strain from the same composition's stress-free wurtzite phase (positive is tensile). Its height is free. Values in r²SCAN, PBEsol and LDA are each relaxed again in that functional, on its own lattice. Gaps are between the last filled and the first empty level on four k-points that include Γ, after a search for lower electronic states, and HSE06's are on the r²SCAN+rVV10 structures. Optical permittivities and Born charges are by perturbation theory, on k-points that our DFT code refines. The ions' harmonic response, the stiffness and the Berry phases are by finite differences on the k-point (¼, ¼, ¼).", "definitions": "Permittivities are relative and at fixed strain, stiffnesses are at fixed field, and piezoelectric constants are the proper ones. All are those of one domain, with no part from moving walls, hopping defects or a change of phase. Axis 3 is c, from a cation to the anion that it bonds along c, and the tensors are averaged about it. d33f = e33/C33 and e31f = e31 − e33·C13/C33 are a clamped film's, kt² = e33²/(e33² + ε₀·ε33·C33), and the sound speed is the longitudinal one at open circuit. Stiffnesses are the slopes of the stress in the strained state, and C13 is that of σ3. The effective polar frequency is that at which one vibration with all the Born charges' strength would give the ions' part of the permittivity. The shifts are means along axis 3, for a field or a strain along it, and linearity is tested only there. Coordinations are Hoppe's effective ones.", "known_errors": ["Mean errors of r²SCAN+rVV10 against measurements at room temperature, with marks that were set beforehand: undoped wurtzites' stiffness, 5% on 15 values (mark 10%); undoped wurtzites' piezoelectric constants, 17% on 6 values (mark 20%); undoped wurtzites' static permittivity, 8% on 5 values (mark 15%); AlScN's stiffness, 5% on 14 values (mark 10%) and 8% on 6 changes with doping (mark 50%); AlScN's piezoelectric constants e, 10% on 11 values (mark 20%) and 22% on 2 changes with doping (mark 50%); AlScN's piezoelectric constants d, 13% on 7 values (mark 30%); d33 in wurtzite alloys other than AlScN, 57% on 4 values (mark 30%), which misses; their gain in d33, 37% on 6 changes with doping (mark 50%); AlN alloys' coupling, 36% on 7 values (mark 30%) and 65% on 2 changes with doping (mark 50%), which misses; AlN alloys' sound speed, 6% on 5 values (mark 7%) and 20% on 3 changes with doping (mark 50%); AlN alloys' static permittivity, 19% on 8 values (mark 20%); wurtzites' optical permittivity, 12% on 11 values (mark 10%) and 37% on 5 changes with doping (mark 50%), which misses.", "For AlN and its alloys alone, the sizes were off by these amounts: static permittivity −35 to +15% (9 values); constants e −13 to +24% (14 values); constants d −22 to +28% (9 values); coupling −4 to +94% (7 values); stiffness −16 to +14% (19 values); optical permittivity −6 to −3% (3 values).", "Most alloys' measured values are films' or resonators', and laboratories differ by up to about half, so that error may not all be the method's. Strained films, GaN's piezoelectric constants and hosts other than AlN, GaN and ZnO weren't checked against measurements.", "Against denser k-meshes, in three alloys, the semilocal permittivities, stiffnesses and e33 moved by 0.2% at most, and the shears' e by under 2%.", "In 8 polar cells VASP, along our DFT code's patterns of shifts, differed on average by 12.6% in the ions' part of ε33, 1.2% in e33 and 0.3% in C33.", "In 12 nitride alloys, the standard deviation between two or three quasi-random arrangements was 0 to 8% in e33, 1 to 12% in d33f and 0 to 5% in ε33."], "phases": {"wurtzite": {"static_permittivity_33": {"r²SCAN+rVV10": 11.33, "r²SCAN": 11.35, "PBEsol": 12.11, "LDA": 11.85}, "static_permittivity_11": {"r²SCAN+rVV10": 9.44, "r²SCAN": 9.46, "PBEsol": 10.04, "LDA": 9.85}, "optical_permittivity_33": {"r²SCAN+rVV10": 4.82, "r²SCAN": 4.8, "PBEsol": 5.28, "LDA": 5.19}, "optical_permittivity_11": {"r²SCAN+rVV10": 4.67, "r²SCAN": 4.65, "PBEsol": 5.1, "LDA": 5.02}, "e33_C_per_m2": {"r²SCAN+rVV10": 1.5, "r²SCAN": 1.45, "PBEsol": 1.61, "LDA": 1.68}, "e31_C_per_m2": {"r²SCAN+rVV10": -0.59, "r²SCAN": -0.56, "PBEsol": -0.63, "LDA": -0.66}, "e15_C_per_m2": {"r²SCAN+rVV10": -0.44, "r²SCAN": -0.42, "PBEsol": -0.47, "LDA": -0.5}, "d33f_pm_per_V": {"r²SCAN+rVV10": 4.46, "r²SCAN": 4.32, "PBEsol": 5.19, "LDA": 5.15}, "e31f_C_per_m2": {"r²SCAN+rVV10": -1.07, "r²SCAN": -1.02, "PBEsol": -1.19, "LDA": -1.24}, "thickness_coupling_kt2_percent": {"r²SCAN+rVV10": 6.3, "r²SCAN": 5.9, "PBEsol": 7.2, "LDA": 7.6}, "C33_GPa": {"r²SCAN+rVV10": 337, "r²SCAN": 336, "PBEsol": 310, "LDA": 325}, "C11_GPa": {"r²SCAN+rVV10": 337, "r²SCAN": 336, "PBEsol": 313, "LDA": 328}, "C12_GPa": {"r²SCAN+rVV10": 137, "r²SCAN": 134, "PBEsol": 132, "LDA": 140}, "C13_GPa": {"r²SCAN+rVV10": 109, "r²SCAN": 106, "PBEsol": 108, "LDA": 114}, "C44_GPa": {"r²SCAN+rVV10": 98, "r²SCAN": 98, "PBEsol": 89, "LDA": 92}, "sound_speed_along_c_km_per_s": {"r²SCAN+rVV10": 9.78, "r²SCAN": 9.77, "PBEsol": 9.45, "LDA": 9.58}, "gap_eV": {"r²SCAN+rVV10": 3.4, "r²SCAN": 3.42, "PBEsol": 2.77, "LDA": 2.91, "HSE06": 4.23}, "lattice_constants_A": {"r²SCAN+rVV10": [3.179, 5.074], "r²SCAN": [3.184, 5.082], "PBEsol": [3.187, 5.077], "LDA": [3.162, 5.038]}, "what_explains_them_in_r²SCAN+rVV10": {"c_over_a": 1.596, "mean_u": 0.3828, "least_and_most_buckling_of_a_column_A": [0.36, 0.69], "volume_per_cation_site_A3": 22.21, "density_g_per_cm3": 3.761, "by_element": {"Al": {"coordination": 4.0, "bond_A": 1.904, "bader_charge_e": 2.49, "born_charge_11_33_e": [2.57, 2.72], "shift_against_N_pm_per_MV_per_cm": 0.26, "shift_against_N_pm_per_percent_of_strain": 0.87}, "La": {"coordination": 4.1, "bond_A": 2.314, "bader_charge_e": 1.81, "born_charge_11_33_e": [3.83, 3.86], "shift_against_N_pm_per_MV_per_cm": 0.34, "shift_against_N_pm_per_percent_of_strain": 2.07}, "N": {"coordination": 3.7, "bond_A": 1.908, "bader_charge_e": -2.43, "born_charge_11_33_e": [-2.68, -2.81]}}, "mean_stress_in_the_plane_GPa": 0.0, "effective_polar_frequency_11_33_per_cm": [590, 532], "ions'_part_of_the_permittivity_33": {"linear": 6.5, "between fields of ±1 MV/cm": 6.49}, "with_the_ions_clamped": {"e33_C_per_m2": -0.54, "C33_GPa": 430}, "ions'_part_of_e33_C_per_m2": {"linear": 2.04, "between strains of ±0.5%": 2.04}}}}, "changes": {"from": "AlN with La on 8.33% of the cation sites, stress-free", "the wurtzite phase's static permittivity along c": {"r²SCAN+rVV10": 0.0, "r²SCAN": 0.0, "PBEsol": 0.0, "LDA": 0.0, "methods_agree_on_the_sign": "too close to tell"}, "the wurtzite phase's e33, in C/m²": {"r²SCAN+rVV10": 0.0, "r²SCAN": 0.0, "PBEsol": 0.0, "LDA": 0.0, "methods_agree_on_the_sign": "too close to tell"}, "the wurtzite phase's d33 with its plane clamped, in pm/V": {"r²SCAN+rVV10": 0.0, "r²SCAN": 0.01, "PBEsol": 0.0, "LDA": 0.0, "methods_agree_on_the_sign": "too close to tell"}, "the wurtzite phase's thickness coupling kt², in %": {"r²SCAN+rVV10": 0.0, "r²SCAN": 0.0, "PBEsol": 0.0, "LDA": 0.0, "methods_agree_on_the_sign": "too close to tell"}, "the wurtzite phase's C33, in GPa": {"r²SCAN+rVV10": 0, "r²SCAN": 0, "PBEsol": 0, "LDA": 0, "methods_agree_on_the_sign": "too close to tell"}}, "r²SCAN+rVV10_structure_of_the_wurtzite_phase": {"cell_A": [[9.538, 0.0, 0.0], [0.0, 11.014, 0.0], [0.0, 0.0, 10.149]], "fractional_positions": {"Al": "0.9976 0.0036 0.0002; 0.1635 0.2514 0.9988; 0.0022 0.1676 0.2495; 0.1548 0.4153 0.2441; 0.9921 0.9983 0.4990; 0.1568 0.2534 0.4971; 0.9992 0.1669 0.7481; 0.1576 0.4193 0.7590; 0.9964 0.5016 0.0003; 0.1624 0.7501 0.0026; 0.0038 0.6689 0.2488; 0.1575 0.9168 0.2424; 0.9908 0.4976 0.5007; 0.1563 0.7559 0.4984; 0.0023 0.6647 0.7502; 0.1586 0.9151 0.7613; 0.3314 0.0009 0.9990; 0.5012 0.2450 0.0113; 0.3282 0.1754 0.2439; 0.5113 0.4052 0.2407; 0.5108 0.2427 0.4867; 0.3291 0.1577 0.7569; 0.3282 0.5046 0.0134; 0.4945 0.7538 0.9924; 0.3262 0.6839 0.2469; 0.5013 0.9225 0.2388; 0.5072 0.7554 0.5122; 0.3230 0.6749 0.7580; 0.5015 0.9166 0.7613; 0.6701 0.0015 0.9982; 0.8338 0.2494 0.9984; 0.6734 0.1614 0.2484; 0.8384 0.4086 0.2512; 0.6782 0.9932 0.4963; 0.8337 0.2472 0.4979; 0.6677 0.1539 0.7437; 0.8405 0.4144 0.7515; 0.6719 0.4967 0.0049; 0.8406 0.7548 0.9931; 0.8425 0.9222 0.2474; 0.6832 0.4957 0.5078; 0.8381 0.7503 0.5123; 0.6732 0.6696 0.7477; 0.8370 0.9174 0.7508", "La": "0.3369 0.0007 0.4959; 0.4975 0.4030 0.7563; 0.3325 0.5006 0.4825; 0.6648 0.6747 0.2539", "N": "0.0005 0.0081 0.1863; 0.1625 0.2525 0.1841; 0.9982 0.1620 0.4407; 0.1296 0.4055 0.4262; 0.0005 0.0019 0.6901; 0.1683 0.2513 0.6914; 0.9996 0.1679 0.9366; 0.1636 0.4178 0.9486; 0.9947 0.5035 0.1874; 0.1617 0.7513 0.1877; 0.9966 0.6623 0.4415; 0.1344 0.9089 0.4263; 0.9991 0.4987 0.6906; 0.1609 0.7558 0.6899; 0.0016 0.6650 0.9372; 0.1611 0.9164 0.9496; 0.3286 0.0061 0.1972; 0.5041 0.2388 0.1941; 0.3293 0.2041 0.4253; 0.5398 0.4030 0.4338; 0.3274 0.9917 0.7272; 0.4957 0.2062 0.6693; 0.3335 0.1711 0.9450; 0.4954 0.4162 0.9826; 0.3317 0.5048 0.2089; 0.4710 0.7684 0.1712; 0.3348 0.7085 0.4334; 0.5366 0.9017 0.4221; 0.3050 0.5156 0.7107; 0.4964 0.7516 0.7018; 0.3282 0.6689 0.9449; 0.5033 0.9214 0.9456; 0.6729 0.9991 0.1849; 0.8374 0.2454 0.1886; 0.6751 0.1564 0.4360; 0.8359 0.4116 0.4400; 0.6693 0.9899 0.6881; 0.8304 0.2477 0.6887; 0.6652 0.1685 0.9359; 0.8347 0.4141 0.9389; 0.6767 0.4759 0.1850; 0.8635 0.7671 0.1764; 0.6696 0.6639 0.4830; 0.8365 0.9105 0.4389; 0.6922 0.5075 0.6926; 0.8410 0.7537 0.6991; 0.6676 0.6670 0.9466; 0.8345 0.9211 0.9369"}}, "run_times": ["one phase's search with PET-MAD, and its r²SCAN+rVV10 relaxations in our DFT code (96 atoms): 164 s on 4 vCPUs (AMD EPYC).", "one phase's search with PET-MAD, and its r²SCAN+rVV10 relaxations in our DFT code (96 atoms): 126 s on 8 vCPUs (AMD EPYC).", "one phase's r²SCAN+rVV10 relaxations in our DFT code as a clamped film, with starts and steps from PET-MAD (96 atoms): 282 s on 8 vCPUs (Intel Xeon).", "r²SCAN+rVV10 relaxations and responses to fields and strains, for 1 phase, in our DFT code (96 atoms): 856 s on 16 vCPUs (Intel Xeon).", "the phases relaxed again in r²SCAN, in our DFT code, with steps from PET-MAD (96 atoms): 65 s on 8 vCPUs (Intel Xeon).", "r²SCAN relaxations and responses to fields and strains, for 1 phase, in our DFT code (96 atoms): 381 s on 16 vCPUs (AMD EPYC).", "the phases relaxed again in PBEsol, in our DFT code, with steps from PET-MAD (96 atoms): 67 s on 8 vCPUs (Intel Xeon).", "PBEsol relaxations and responses to fields and strains, for 1 phase, in our DFT code (96 atoms): 563 s on 16 vCPUs (Intel Xeon 6975P-C).", "the phases relaxed again in LDA, in our DFT code, with steps from PET-MAD (96 atoms): 54 s on 8 vCPUs (Intel Xeon).", "LDA relaxations and responses to fields and strains, for 1 phase, in our DFT code (96 atoms): 471 s on 16 vCPUs (Intel Xeon).", "HSE06 single points in our DFT code, with a search for lower electronic states (96 atoms): 177 s on 16 vCPUs (Intel Xeon)."]}